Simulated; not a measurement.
{"formula": "La12YSn3", "space_group": "P4/mmm", "property": "a calculation that gave no result", "of": {"calculation": "a slab", "settings": {"faces": 3, "most_electrons": 2100, "hybrid_electrons": 1200, "states": true, "thickness": 12, "hybrid": false}, "face": "(1 0 1)", "cut": "1 of 2"}, "method": {"name": "a slab, for the crystal as relaxed in r²SCAN", "program": "dft"}, "notes": ["The remaining notes are on the crystal's structure and ground state.", "r²SCAN can give a metal moments that are too large, or that the real one lacks, and can choose the wrong order."], "structure": {"cell": {"a": 5.088, "c": 20.6}, "sites": [["La", "1a", 0, 0, 0], ["La", "1b", 0, 0, 0.5], ["La", "2g", 0, 0, 0.2555], ["La", "4i", 0, 0.5, 0.1324], ["La", "4i", 0, 0.5, 0.3784], ["Y", "1c", 0.5, 0.5, 0], ["Sn", "1d", 0.5, 0.5, 0.5], ["Sn", "2h", 0.5, 0.5, 0.2561]], "relaxed_in": "r²SCAN", "starting_structure": "a calculated one from the Alexandria database"}, "ground_state": {"method": "r²SCAN", "program": "dft", "energy_above_hull_meV_per_atom": 29, "magnetic_order": "antiferromagnetic"}, "notes_on_the_results": {"notes": ["The slab of (1 0 1) gave no values. A run needed more time or memory than it was given."]}, "run_times": {"this_calculation": ["The learned potential PET-OMat, first guess at the structure, which DFT may not use (32 atoms): 8 s on 4 vCPUs (AMD EPYC).", "The learned potential PET-OMat, screening and relaxations of candidate slabs, 3 runs (at most 96 atoms): from 43 s (1 face) to 3.2 min (10 faces) on 16 vCPUs, summing to 5.1 min.", "r²SCAN relaxation in a fixed cell, 2 runs (32 atoms, 64 k-points, spin-polarised, cell with vacuum, 4 steps): 7.8 to 9.7 min each on 16 vCPUs (Intel Xeon).", "r²SCAN relaxation in a fixed cell (96 atoms, 8 k-points, spin-polarised, cell with vacuum, 8 steps): 38 min on 32 vCPUs (Intel Xeon).", "r²SCAN single point, 4 runs (32 atoms, spin-polarised): from 5.9 min (242 k-points) to 20 min (121 k-points, cell with vacuum) on 16 vCPUs (Intel Xeon), summing to 47 min.", "r²SCAN single point (96 atoms, 22 k-points, spin-polarised, cell with vacuum): 20 min on 32 vCPUs (Intel Xeon).", "r²SCAN relaxation in a fixed cell, with its SCF unconverged, 2 runs (96 atoms, 8 k-points, spin-polarised, cell with vacuum): 3.6 to 6.9 h each on 32 vCPUs (Intel Xeon).", "r²SCAN relaxation in a fixed cell, out of memory (96 atoms, 8 k-points, spin-polarised, cell with vacuum): 5 s on 32 vCPUs (Intel Xeon).", "r²SCAN relaxation in a fixed cell, unfinished (96 atoms, 8 k-points, spin-polarised, cell with vacuum): 5.0 h on 32 vCPUs (Intel Xeon).", "Together these used 548 vCPU-hours."]}}